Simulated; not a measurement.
{"material": "amorphous Si₆₈Al₃₂ oxynitride with 49% N", "nominal_atomic_percent": {"Al": 12.91, "N": 29.23, "O": 30.42, "Si": 27.44}, "how_its_cells_were_made": "The learned potential PET-MAD-S 1.6 cooled 6 melts of about 99 atoms (starting temperature 3700 to 4300 K) at 81 to 94 K/ps, with its pressure corrected to DFT's, to 45% of their starting temperature, and then to 300 K in a few ps. VASP, in r²SCAN+rVV10 without spin, then relaxed each glass's atoms and volume at 0 K. Springs kept the hot anions from pairing. So fast a quench leaves more disorder than a real glass has, and the composition may really crystallise or unmix.", "cell": "Number 3 of 6. One cell's values scatter about the glass's.", "atoms_in_the_cell": {"Al": 12, "N": 28, "O": 30, "Si": 27}, "structure": {"method": "A learned potential's quench, last relaxed in r²SCAN+rVV10 by our DFT code.", "cubic_cell_side_angstrom": 10.315, "positions_angstrom": {"Al": [[3.11, 8.45, 8.9], [10.18, 2.63, 0.82], [9.54, 5.41, 2.98], [7.86, 3.8, 1.55], [4.38, 9.62, 4.52], [7.5, 6.75, 0.99], [8.91, 8.57, 6.51], [0.11, 1.29, 8.75], [1.11, 4.54, 9.35], [6.25, 4.94, 3.96], [8.63, 4.59, 9.06], [2.7, 3.86, 6.89]], "N": [[7.42, 7.97, 9.86], [4.52, 7.23, 9.35], [8.19, 7.25, 5.36], [0.63, 6.29, 1.97], [0.34, 1.31, 4.25], [3.44, 10.07, 9.92], [5.13, 0.88, 5.06], [3.79, 8.69, 2.98], [0.62, 8.93, 3.0], [8.65, 7.24, 2.48], [0.78, 1.04, 7.05], [9.97, 8.37, 0.25], [8.4, 9.76, 3.8], [3.08, 5.22, 5.66], [2.44, 4.74, 3.32], [6.36, 8.61, 3.31], [8.82, 0.42, 9.2], [5.92, 0.98, 2.46], [2.42, 10.05, 4.77], [4.66, 8.28, 5.77], [5.49, 9.31, 8.22], [3.77, 2.22, 0.65], [2.26, 7.27, 4.67], [6.94, 4.7, 5.65], [5.73, 6.7, 1.46], [2.58, 3.81, 8.63], [5.0, 6.28, 4.0], [6.08, 1.15, 9.96]], "O": [[2.9, 2.35, 3.98], [5.08, 3.48, 3.81], [7.3, 2.42, 4.33], [8.0, 5.15, 0.33], [4.29, 1.26, 7.82], [10.18, 3.23, 9.37], [1.94, 4.25, 0.66], [6.49, 2.29, 6.8], [2.22, 0.67, 2.18], [9.76, 3.81, 2.01], [10.21, 5.77, 9.3], [1.26, 3.4, 5.98], [0.02, 9.32, 5.62], [7.73, 3.07, 8.86], [3.17, 6.44, 1.27], [8.44, 2.17, 0.8], [4.57, 4.69, 10.27], [2.35, 9.1, 7.39], [0.07, 5.46, 4.55], [7.9, 9.9, 1.23], [4.02, 3.04, 6.07], [1.09, 1.37, 0.07], [6.19, 3.32, 1.41], [9.79, 8.08, 7.92], [6.47, 7.16, 7.36], [7.73, 4.86, 3.0], [1.79, 7.35, 9.24], [7.4, 9.48, 6.46], [9.06, 2.72, 6.19], [8.42, 5.51, 7.63]], "Si": [[4.99, 1.8, 6.49], [7.55, 6.06, 6.43], [7.7, 1.68, 9.64], [0.2, 7.42, 9.2], [2.65, 0.88, 0.61], [5.48, 1.95, 1.05], [1.98, 1.11, 3.73], [3.49, 3.82, 4.37], [3.9, 6.81, 5.18], [8.52, 9.28, 10.15], [1.5, 9.94, 6.36], [5.1, 7.54, 2.81], [2.04, 5.45, 1.86], [7.91, 8.03, 3.87], [0.23, 2.17, 5.84], [1.66, 5.68, 4.58], [4.85, 0.33, 9.05], [7.1, 10.01, 2.62], [2.21, 8.6, 3.64], [10.02, 10.0, 4.05], [7.52, 3.11, 5.84], [10.2, 7.8, 1.87], [3.38, 3.65, 10.11], [6.0, 8.72, 6.69], [4.52, 6.25, 0.39], [5.83, 1.89, 3.9], [6.02, 7.86, 8.96]]}}, "density": {"method": "The volume that VASP's r²SCAN+rVV10 gave after the learned potential's quench.", "known_error": "It was 4% from the measured density (root mean square) in 45 oxide glasses and dense films.", "g_per_cm3": 2.96}, "thermal_conductivity": {"method": "Calculated by the harmonic theory of Allen and Feldman, in r²SCAN+rVV10 without spin, by our plane-wave PAW DFT code. That relaxed the cell's atoms again at its volume, to 0.003 eV/Å, and found its force constants by perturbation theory, at 500 eV and Γ. They were interpolated to 4×4×4 wavevectors, with the long-ranged forces of the Born charges. A mode's diffusivity sums its couplings to the others by the heat flux, and we gave that sum's delta function a Gaussian's standard deviation of 1.7 meV, which is four spacings of the lower half of the modes. The modes have Bose–Einstein statistics, and the structure is frozen at every temperature. Anharmonicity, the long free paths of sound waves, any electrons' heat and a film's interfaces are left out.", "known_error": "It usually reads low, and it failed its check on films. For about 55 bulk oxide glasses at room temperature, it gave a median 0.8 of the measured value, and 0.65 to 1.1 for eight in ten. About a quarter of those were measured as diffusivities, which we multiplied by our own heat capacities. For 19 oxide and nitride films the median was 0.8 too, but that range was 0.5 to 1.6, and it predicted the changes between one laboratory's films no better than assuming none. In–Zn and In–Ga–Zn oxides read 0.45 to 0.75, and no oxide of Hf or Zr could be checked. Other temperatures are nearly unchecked, and the cold values can be much lower still, as Si₃N₄'s was at 100 K.", "cautions": ["Some of these results are doubtful; see the notes after them."], "at_300_k_w_per_m_k": 1.29, "along_x_y_and_z_at_300_k_w_per_m_k": [1.4, 1.22, 1.24], "by_temperature_w_per_m_k": {"100 K": 0.489, "150 K": 0.777, "200 K": 0.998, "250 K": 1.16, "300 K": 1.29, "400 K": 1.45, "500 K": 1.55, "600 K": 1.61}, "notes_on_the_results": {"cautions": ["In this cell, halving or doubling the Gaussian changes the value at 100 K by 14%."]}}, "dielectric_response": {"method": "Perturbation theory in r²SCAN+rVV10 by our DFT code, on a shifted 2×2×2 mesh, with the ions' part from the harmonic modes at Γ. One soft mode can dominate that part in a cell.", "known_error": "These weren't themselves checked against measurements. In 356 oxide cells both constants were a median 2% above those of a method in VASP, whose static constant erred by about 25% against measured oxides. That one was 1.6 to 1.8 times too high for five of nine films with much La or Zr, and only 0.4 to 0.6 of the four highest measured constants, those of Nb₂O₅, SrTa₂O₆, LaLuO₃ and a bismuth borate.", "electronic_dielectric_constant": 3.31, "static_dielectric_constant": 7.55, "mean_born_charges_e": {"Al": 2.84, "N": -2.26, "O": -1.94, "Si": 3.24}}, "run_times": ["r²SCAN+rVV10 relaxation, perturbation theory with a field and Allen–Feldman sums in our DFT code (97 atoms): 314 s on 16 vCPUs (AMD EPYC)."]}